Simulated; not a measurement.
{"formula": "NiSb2O4", "space_group": "P4_2/mbc", "property": "Mössbauer parameters", "of": {"nucleus": "121Sb"}, "method": {"name": "r²SCAN", "program": "dft", "known_error": "In our tests its isomer shifts missed 16 measured ones by 0.5 mm/s on average, and its quadrupole couplings missed 83 measured ones of various elements, three of them Sb's, by 10% in the median."}, "notes": ["Those differ slightly, which adds to the error of any difference between the runs, and can by itself fail a check.", "The parameters are for atoms at rest. Velocities are for the γ ray of 37.13 keV. They are calculated without the U, on the structure and in the magnetic order that r²SCAN+U gave. The coupling is eQVzz, for the ground level's tabulated quadrupole moment Q of −543 mb (Stone, IAEA, INDC(NDS)-0833, 2021).", "The hyperfine field rests on the calculated magnetic order, leaves out its orbital and dipolar parts, and isn't given as a value. At Sb in Pd₂MnSb it was 15% too large (Phys. Rev. C 13, OSTI 7362589).", "The isomer shift is against InSb, from the density at the nucleus by a straight line that is fitted to the measured shifts of 16 sites. In our tests that line put InSb itself at +0.47 mm/s, and not at zero. How well it ranks similar crystals hasn't been tested.", "Spin–orbit coupling is left out, which can move the gradients at and beside Sb. In our tests it moved some heavy elements' by next to nothing, and Bi's in Bi₂Se₃ by over half.", "The gradients are those of the magnetic state, whose order, uneven filling of the orbitals or slight distortion can give a site a gradient or an asymmetry that the structure's symmetry forbids.", "The remaining notes are on the crystal's structure and ground state.", "In our tests on oxides of divalent Mn or Ni, the gap in r²SCAN with a U was mostly too narrow, by up to 1.8 eV.", "r²SCAN+U can choose the wrong magnetic order, or give one to a crystal that really has none."], "values": {"sites": {"Sb": {"isomer_shift_mm_per_s": -2.68, "quadrupole_coupling_mm_per_s": 16.76, "Vzz_1e21_V_per_m2": -38.2, "asymmetry": 0.14, "Vzz_axis": "at right angles to c", "contact_hyperfine_field_T": null}}}, "structure": {"cell": {"a": 8.436, "c": 5.948}, "sites": [["Ni", "4d", 0, 0.5, 0.25], ["Sb", "8h", 0.1645, 0.1725, 0], ["O", "8g", 0.1767, 0.6767, 0.25], ["O", "8h", 0.1367, 0.4011, 0]], "relaxed_in": "r²SCAN+U (U = 2.4 eV on Ni)", "starting_structure": "a measured one from the Crystallography Open Database"}, "ground_state": {"method": "r²SCAN+U", "program": "dft", "energy_above_hull_meV_per_atom": 0, "magnetic_order": "antiferromagnetic"}, "notes_on_the_results": {"notes": ["At Sb the calculation gives a contact hyperfine field of size 0.3 T.", "By Löwdin's projections, Sb's valence shell holds 1.68 s and 1.96 p electrons, of which the p orbital along the axis of Vzz holds 0.88 electrons, and the two across it 0.54 each on average. These counts move charge from anions to cations, so they compare only between sites with like neighbours, and to about 0.03 electron. In our tests such counts followed large changes of a gradient, but not always those of about 10%. In a few test crystals an s electron was worth about −19 mm/s of shift, and a p electron +1."]}, "run_times": {"this_property": ["r²SCAN single point (28 atoms, 24 k-points, spin-polarised): 33 s on 4 vCPUs (AMD EPYC).", "r²SCAN single point (28 atoms, 175 k-points, spin-polarised): 31 s on 16 vCPUs (AMD EPYC).", "r²SCAN single point with electric field gradients (28 atoms, 175 k-points, spin-polarised): 59 s on 16 vCPUs (AMD EPYC).", "r²SCAN single point (28 atoms, 175 k-points, spin-polarised): 41 s on 16 vCPUs (AMD EPYC).", "Together these used 37 vCPU-minutes."]}}